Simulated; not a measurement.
{"formula": "Bi2InS4", "space_group": "Pbam", "property": "optical response and colour of a metal", "method": {"name": "r²SCAN", "program": "dft", "known_error": "In our tests on 21 metals, its reflectance near 633 nm missed the measured one by 4 percentage points in the median, but by 19 to 28 in copper, TiN and AuAl₂, and in an earlier test by 38 in VN."}, "notes": ["The spectrum is that of independent particles, without local fields or spin–orbit coupling. The free electrons' damping isn't calculated, but taken as 0.1 eV. The transitions between bands are smeared by 0.1 eV, and their lifetimes, which would smooth peaks and dips, are left out.", "A reflectance is a flat surface's at normal incidence, and the colour is that of its mirror reflection in daylight. They and ε are means over polarisations. The film is free-standing and has that mean ε, and the sunlight is AM1.5G. The sphere is far smaller than the wavelength, and a value for a range is a mean over photon energy.", "Local fields would change ε most for light polarised perpendicular to its layers.", "The lowest plasmon is taken as the first energy at which ε₁ rises through zero with an ε₂ under 2, or under 5 if that zero is sharp. The strongest peak of energy loss can lie far higher. Over 8 eV ε₁ often grazes zero, so the plasmon can be many eV wide, and another zero could have counted. Its energy hasn't been tested against measurement."], "values": {"unscreened_plasma_energy_of_free_electrons_eV": 2.68, "least_unscreened_plasma_energy_over_polarisations_eV": 2.32, "polarisation_of_plasmon_and_onset": "along c", "lowest_plasmon_eV": 17.5, "interband_onset_eV": null, "reflectance_percent": {"450 nm": 43, "550 nm": 36, "633 nm": 28, "650 nm": 27}, "permittivity_at_633_nm": {"ε1": 10, "ε2": 2.1}, "interband_ε2": {"0.5 eV": 16, "0.75 eV": 6.1, "1 eV": 3.5, "1.25 eV": 3.9, "1.5 eV": 3.4, "2 eV": 2.0, "3 eV": 14, "5 eV": 9.8}, "colour_CIELAB": {"L*": 66, "a*": -5, "b*": -9, "C*": 10}, "sunlight_absorbed_by_an_opaque_piece_percent": 66, "daylight_through_a_10_nm_film_percent": 50, "width_of_hyperbolic_range_eV": 0.0, "absorption_of_a_small_sphere_in_water_um2_per_um3": {"400 to 700 nm": 6.0, "700 to 1350 nm": 6.2}, "mean_interband_ε2_from_800_to_2500_nm": 5.6}, "structure": {"cell": {"a": 7.281, "b": 12.569, "c": 3.785}, "sites": [["Bi", "4g", 0.1099, 0.3457, 0], ["In", "2b", 0, 0, 0.5], ["S", "4g", 0.2429, 0.0411, 0], ["S", "4h", 0.1224, 0.7994, 0.5]], "relaxed_in": "r²SCAN", "starting_structure": "a calculated one from the Alexandria database"}, "ground_state": {"method": "r²SCAN", "program": "dft", "energy_above_hull_meV_per_atom": 122, "magnetic_order": "none"}, "notes_on_the_results": {"notes": ["The free electrons' plasma energy is 2.68 eV (2.8 along a, 2.3 along b and 2.9 along c). The plasmon is given for light polarised along c, where the crystal conducts best. That polarisation's ε₁ first rises through zero at 1.03 eV, but with an ε₂ of 5.1 that is too damped to count as a plasmon. The lowest zero that is sharp, or has little loss, is the plasmon at 17.50 eV. By axis, the lowest plasmons are: 7.13 eV (a zero at 0.92 eV is too damped) along a, 6.66 eV (a zero at 0.83 eV is too damped) along b and none under 8 eV (a zero at 1.03 eV is too damped) along c.", "Up to 8 eV, the mean ε₂ of the transitions between bands has local peaks of 16 at 3.5 eV and 5.2 at 7.3 eV. For light polarised along c, the ε₂ of the transitions between bands is already over 1 at 0.3 eV, the lowest energy that is looked at, so no onset is given. A clear window, in which it stays under 1 just above the plasmon, is looked for only where the plasmon lies under 5 eV.", "At 633 nm, by axis, ε is 14 + 2.4i along a, 10 + 1.9i along b and 6.7 + 2.2i along c. Depending on the polarisation, it reflects 34% along a, 28% along b and 21% along c, a contrast of 12 points by the unrounded values.", "Between 0.5 and 5 eV, a small sphere of it in water absorbs with its most prominent peak at 0.86 eV, where its cross-section for each volume is 14 μm² per μm³ and ε is −3.0 + 4.8i for the polarisation that absorbs most. By 5 eV that cross-section has risen further, to 54. The sphere's plasmon needs ε₁ near −3.5 and a small ε₂.", "From 3.56 eV to 5.01 eV, ε₁ is negative for one polarisation and positive for another, and that is the widest of several such stretches. But to count as hyperbolic it has to be larger in size than ε₂ in both, and no such range is 0.05 eV wide. Within that stretch it comes nearest at 4.36 eV, where ε is −3.6 + 12i along a, 3.7 + 13i along b and 1.1 + 11i along c.", "The remaining notes are on the crystal's structure and ground state.", "Spin–orbit coupling takes the ground state's density of states at the Fermi level from 0.42 to 0.51 per eV per atom."]}, "run_times": {"this_property": ["r²SCAN single point with independent-particle optics (14 atoms, 180 k-points, 96 empty bands): 68 min on 4 vCPUs (AMD EPYC)."]}}